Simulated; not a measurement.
{"formula": "PaBrCl4", "space_group": "Pnnm", "property": "spin–orbit splittings at the band edges", "method": {"name": "r²SCAN with spin–orbit coupling", "program": "dft", "known_error": "In our tests on 11 semiconductors with no atom heavier than tellurium, r²SCAN's split-off energies were typically 5% under the measured ones (in Carrier and Wei, arXiv:cond-mat/0403409), while its gaps are usually too narrow, and its spin splittings have had only one test against measurement (Sakano et al., arXiv:1205.3005)."}, "notes": ["The bands, and so the gap, were made self-consistent with spin–orbit coupling, with no atom moved.", "The crystal has an inversion, which with time reversal keeps every level twofold, so no band's spins are split.", "Coordinates of k are in the reciprocal axes of the conventional cell.", "The remaining notes are on the crystal's structure and ground state.", "Few compounds of Pa have been made, so a missing competing phase is likelier than usual.", "Where empty 5f levels set the gap, that in r²SCAN+rVV10 can be far narrower than a hybrid functional's, and we haven't tested it against measurement.", "With spin–orbit coupling a gap in r²SCAN+rVV10 is usually too narrow, so it needn't be nearer the real one than the gap without."], "structure": {"cell": {"a": 6.904, "b": 10.916, "c": 5.714}, "sites": [["Pa", "2a", 0, 0, 0], ["Br", "2b", 0, 0, 0.5], ["Cl", "4g", 0.1791, 0.1982, 0], ["Cl", "4g", 0.3132, 0.8875, 0]], "relaxed_in": "r²SCAN+rVV10", "starting_structure": "a calculated one from the Alexandria database"}, "values": {"r²SCAN_gap_without_the_coupling_eV": 2.72, "r²SCAN_gap_with_the_coupling_eV": 2.51, "valence_top_at": "zone-boundary point k = (0.5, 0, 0.5)", "conduction_bottom_at": "zone-boundary point k = (0, 0.5, 0.5)", "valence_spin_splitting_meV": 0, "valence_spin_splitting_coefficient_α_eV_Å": 0, "conduction_spin_splitting_meV": 0, "conduction_spin_splitting_coefficient_α_eV_Å": 0}, "ground_state": {"method": "r²SCAN+rVV10", "program": "dft", "energy_above_hull_meV_per_atom": 76, "magnetic_order": "none"}, "notes_on_the_results": {"notes": ["Without the coupling, neither edge is a threefold level that lies clear of the other bands, so no split-off energy is given.", "The remaining notes are on the crystal's structure and ground state.", "The crystal's relaxation began in space group P2_1/c with 12 atoms in the primitive cell, and ended within 0.03 Å of the higher symmetry of space group Pnnm."]}, "run_times": {"this_property": ["r²SCAN single point, 2 runs (12 atoms): 10 s (24 k-points) and 23 s (108 k-points) on 4 vCPUs (Intel Xeon).", "r²SCAN single point with band energies (12 atoms, 24 k-points, bands at 53 k-points): 12 s on 16 vCPUs (Intel Xeon).", "r²SCAN single point with band energies (12 atoms, 24 k-points, bands at 17 k-points): 17 s on 4 vCPUs (Intel Xeon).", "r²SCAN+SOC single point with band energies (12 atoms, 24 k-points, with a search for the band edges over many further k-points): 10 s on 16 vCPUs (AMD EPYC).", "Together these used 9.2 vCPU-minutes."]}}